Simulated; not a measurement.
{"formula": "Ba2Sn0.722Zr0.278O4", "space_group": "I4/mmm", "property": "random alloy", "of": {"alloy": "Ba2Sn1-xZrxO4", "x": 0.278}, "method": {"name": "r²SCAN on a special quasirandom cell of 126 atoms, at 0 K and without the entropy of mixing; the gap is HSE06's without spin–orbit coupling, self-consistent on one k-point, plus what a dense mesh adds in the end members, and with degenerate band edges averaged", "program": "The DFT code, and icet 4.0 for the arrangement", "known_error": "In our tests on crystals other than halides to which it gave 4 to 6 eV, HSE06 missed 14 measured band gaps by 0.4 eV on average, nearly always too narrow, and 28 edges of absorption by as much, either way; in 15 alloys, mostly of tetrahedral semiconductors, its bowing was 0.2 eV off on average."}, "notes": ["In our tests two codes' mixing energies differed by up to 1.3 meV per atom, which here would be 0.05 eV in the interaction parameter.", "The distances are means over each shared site's 6 nearest atoms.", "Coordinates of k are in the reciprocal axes of the conventional cell."], "caution": "Some of these results are doubtful; see the notes after them.", "structure": {"cell": {"a": 4.165, "c": 13.374}, "sites": [["Ba", "4e", 0, 0, 0.3533], [{"Sn": 0.722, "Zr": 0.278}, "2a", 0, 0, 0], ["O", "4c", 0, 0.5, 0], ["O", "4e", 0, 0, 0.1558]], "relaxed_in": "r²SCAN", "starting_structure": "one between the relaxed Ba2SnO4 and Ba2ZrO4, both begun in the structure of Ba2SnO4, which is a measured one from the Crystallography Open Database"}, "values": {"band_gap_eV": 4.72, "band_gap_with_spin_orbit_eV": 4.72, "gap_type": "indirect", "valence_top_at": "near k = (0.32, 0, 0)", "conduction_bottom_at": "Γ", "least_direct_gap_eV": 5.04, "end_members_gaps_in_this_structure_eV": {"Ba2SnO4": 4.37, "Ba2ZrO4": 4.61}, "mixing_energy_meV_per_atom": -2.7, "interaction_parameter_eV_per_shared_site": -0.093, "formation_energy_eV_per_atom": -2.828, "density_g_per_cm3": 6.44, "volume_Å3_per_atom": 16.57, "volume_above_vegards_law_percent": -0.1, "mean_nearest_neighbour_distances_Å": {"Sn–O": 2.08, "Zr–O": 2.1}}, "ground_state": {"method": "r²SCAN", "program": "dft", "energy_above_hull_meV_per_atom": 1}, "notes_on_the_results": {"notes": ["The gap lies 0.3 eV above the line between the end members', and may be too wide by about as much, since so small a cell lacks the larger clusters that would narrow it. The bowing is in the same doubt.", "Among measured and predicted phases the hull is of Ba4ZrSnO8 (Cmmm) and Ba2SnO4 (I4/mmm), and lies 4 meV per atom below the end members in this structure, from which the mixing energy is taken.", "The structure is the supercell's average, in Ba2SnO4's symmetry, and the atoms lie up to 0.04 Å from its sites. A learned potential took the relaxation's first steps, and DFT finished it.", "The formation energy is relative to bcc Ba, grey Sn, ω-Zr (lower in r²SCAN than its usual form) and O₂ molecules."]}, "run_times": {"this_property": ["r²SCAN single point, 7 runs (7 atoms): from 2 s (75 k-points) to 14 s (144 k-points) on 4 vCPUs, summing to 59 s.", "r²SCAN relaxation, 2 runs (7 atoms, 72 k-points): 8 s (4 steps) and 9 s (5 steps) on 4 vCPUs.", "r²SCAN relaxation (126 atoms, 2×2×2 k-mesh, 5 steps): 2.2 min on 16 vCPUs (AMD EPYC).", "r²SCAN single point with band energies, 8 runs (7 atoms): from 4 s (72 k-points, bands at 10 k-points) to 11 s (72 k-points, bands at 54 k-points) on 4 vCPUs, summing to 54 s.", "r²SCAN single point with band energies (126 atoms, 1 k-point, bands at 8 k-points): 72 s on 16 vCPUs (AMD EPYC).", "r²SCAN+SOC single point with band energies, 3 runs (7 atoms): from 7 s (75 k-points, bands at 9 k-points) to 11 s (18 k-points, bands at 4 k-points) on 4 vCPUs, summing to 29 s.", "The learned potential PET-MAD, first guess at the structure, which DFT may not use (7 atoms): 10 s on 4 vCPUs (Intel Xeon).", "The learned potential PET-MAD, relaxations of the shaken end members, with the choice of their supercell (126 atoms): 41 s on 4 vCPUs (Intel Xeon).", "HSE06 single point with band energies, 4 runs (7 atoms, bands at 4 k-points): from 11 s (75 k-points) to 20 s (18 k-points) on 16 vCPUs (AMD EPYC), summing to 58 s.", "icet and the learned potential PET-MAD, search for a special quasirandom structure, and its relaxation to start DFT from (126 atoms): 37 s on 4 vCPUs (Intel Xeon).", "HSE06 single point with unfolded bands (126 atoms, 1 k-point, bands at 4 k-points): 38 min on 32 vCPUs (AMD EPYC).", "Together these used 21 vCPU-hours.", "Of these, the runs added for a random alloy's supercell (methods run: r²SCAN, a learned potential, HSE06, r²SCAN+SOC) used 21 vCPU-hours.", "A calculation may also rest on runs that weren't added for it.", "Its runs, timed or not, include those on its pure end members."]}}